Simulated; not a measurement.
{"molecule": "Rh(OAc)", "what": "The cross section and rate for the ionisation of (acetato)rhodium by electrons, with its polarisability, in the gas", "formula": "C2H3O2Rh", "ligands": {"OAc": "acetato"}, "about": "Each species is calculated as one molecule in vacuum, in its lowest form found. Molecules are chosen to fill series, and some have never been made.", "series": ["The ions of M(OAc), in the gas", "The ions of RhX, in the gas", "The ions of Rh(OAc)ₙ, in the gas"], "method": {"structure": "The lowest form found of the neutral, a triplet, from starts that the learned potential OrbMol-v2 proposed. It was relaxed in ωB97X-D3(BJ), in PySCF.", "cross_section": "The binary-encounter-Bethe (BEB) model of Kim and Rudd (Phys. Rev. A 50, 3954), a formula with no fitted constant, on the binding and kinetic energies of Hartree–Fock orbitals from PySCF 2.15.1. Those are in def2-TZVP. The level with the largest share (85%) of the orbital that ωB97X-D3(BJ)'s ion lacks is moved to ωB97M-V's vertical ionisation energy, as is any that lies above that, and the others keep Hartree–Fock's energies, which are often too deep. The rates depend strongly on those levels, so they're rougher than the peak. It's the total over all the ions that a collision gives, but leaves out excitation followed by autoionisation. Orbitals of like energies are listed together. Atoms beyond Ne have that basis uncontracted, and SBKJC core potentials, after Huo and Kim (Chem. Phys. Lett. 319, 576). Ionisation from those cores is left out.", "on_G₀W₀'s_levels": "The same sum, on ωB97X-D3(BJ)'s orbitals in that basis, with their binding energies from PySCF's G₀W₀ (density-fitted, by analytic continuation), and with no level moved. Each estimates a band of the photoelectron spectrum, without spin–orbit coupling, though beyond about 20 eV a real band often breaks up into satellites. Levels that DFT puts deeper than 40 eV only keep DFT's energies, and are marked so. A level's make-up is Löwdin's, in the free atoms' orbitals. Each spin has levels of its own, which only roughly stand for the ion's multiplets.", "dipole_and_polarisability": "ωB97M-V without its VV10 term, in PySCF, with all electrons in x2c-TZVPPall and diffuse functions. The polarisability is the electronic part alone, from the dipole in small static fields."}, "checks_against_measurements": ["On 1 measured peak cross section of a transition metal's compound, BEB on Hartree–Fock's levels is off by 0.30 Å² (2.0%), but that is too few to judge. BEB on G₀W₀'s levels is off by 9.7%.", "The rates, and the cross sections away from the peak, aren't checked.", "On 23 measured first photoelectron bands of transition metals' compounds (mostly closed shells), G₀W₀ is off by a mean of 0.25 eV (2.6%) and at most 0.7 eV, which passes the limit of 5% that was set beforehand. Their deeper levels aren't checked.", "On 16 measured polarisabilities (of hydrides, halides, three metallocenes and OsO4), ωB97M-V is off by a mean of 0.31 Å³ (3.6%), which passes the limit of 6% that was set beforehand, as do its trends. It had no case like this one, so this counts as unchecked."], "vertical_ionisation_energy_eV": {"ωB97M-V": 8.58, "PBE0-D3(BJ)": 8.36, "r²SCAN-D4": 8.19, "B2GP-PLYP-D3(BJ)": 8.53, "CCSD(T)": 8.52}, "Hartree–Fock_orbitals_[binding_eV,kinetic_eV,electrons]": [[10.2, 74.7, 2, "moved to the ionisation energy"], [10.3, 73.0, 1], [10.6, 74.5, 1], [10.9, 68.0, 1], [11.2, 66.6, 1], [11.6, 63.1, 2], [11.9, 56.8, 1], [11.9, 73.0, 2], [12.4, 68.8, 1], [13.5, 70.4, 2], [14.2, 38.0, 2], [14.7, 34.7, 2], [16.5, 35.8, 2], [17.1, 53.3, 1], [17.4, 48.5, 2], [17.5, 54.7, 1], [19.6, 58.5, 2], [26.7, 38.5, 2], [34.7, 76.8, 2], [37.9, 67.4, 2], [61.3, 65.1, 3], [65.7, 64.8, 3], [99.1, 43.1, 1], [102.6, 42.8, 1], [306.8, 436.0, 4], [558.0, 794.4, 4]], "BEB_cross_section_Å²": {"10 eV": 0.149, "12 eV": 0.552, "15 eV": 1.84, "20 eV": 4.45, "30 eV": 8.4, "50 eV": 11.9, "70 eV": 12.9, "100 eV": 13.0, "200 eV": 11.0, "500 eV": 6.76, "1000 eV": 4.18}, "its_peak": {"eV": 86, "Å²": 13.1}, "BEB_rate_coefficient_for_Maxwellian_electrons_m³_per_s": {"kT = 2 eV": {"value": 3.4e-16, "with_the_methods'_highest_and_lowest_ionisation_energies": [3.4e-16, 3.9e-16]}, "kT = 3 eV": {"value": 2.6e-15, "with_the_methods'_highest_and_lowest_ionisation_energies": [2.6e-15, 2.8e-15]}, "kT = 5 eV": {"value": 1.6e-14, "with_the_methods'_highest_and_lowest_ionisation_energies": [1.6e-14, 1.7e-14]}, "kT = 10 eV": {"value": 8.6e-14, "with_the_methods'_highest_and_lowest_ionisation_energies": [8.6e-14, 8.7e-14]}}, "on_G₀W₀'s_levels": {"G₀W₀_levels_[binding_eV,kinetic_eV,electrons,make-up]": [[8.7, 74.9, 3, "75% Rh 4d, 23% O 2p"], [9.0, 73.5, 1, "95% Rh 4d"], [9.6, 73.1, 2, "75% Rh 4d, 22% O 2p"], [9.9, 74.5, 1, "94% Rh 4d"], [10.3, 66.1, 1, "87% O 2p"], [10.3, 69.5, 1, "71% Rh 4d"], [10.6, 62.7, 1, "84% O 2p"], [10.9, 57.5, 1, "62% O 2p, 20% C 2p"], [10.9, 63.9, 1, "68% O 2p, 31% Rh 4d"], [11.5, 69.9, 1, "55% O 2p, 41% Rh 4d"], [11.6, 63.3, 1, "39% Rh 4d, 37% O 2p"], [13.4, 38.4, 2, "41% C 2p, 29% O 2p"], [14.0, 38.0, 2, "45% C 2p, 29% H 1s"], [15.4, 36.7, 2, "50% C 2p, 32% O 2p"], [15.6, 51.7, 4, "50% O 2p, 27% C 2p"], [17.6, 56.8, 2, "34% O 2p"], [23.6, 39.3, 2, "48% C 2s, 25% H 1s"], [29.4, 78.3, 2, "67% O 2s, 29% C 2p"], [32.4, 67.8, 2, "54% O 2s, 26% C 2s"], [54.9, 65.3, 3, "100% Rh 4p", "DFT's"], [56.7, 65.2, 3, "100% Rh 4p", "DFT's"], [89.1, 43.7, 2, "100% Rh 4s", "DFT's"], [280.8, 435.5, 4, "99% C 1s", "DFT's"], [522.1, 793.8, 4, "100% O 1s", "DFT's"]], "BEB_cross_section_Å²": {"10 eV": 0.292, "12 eV": 1.24, "15 eV": 3.02, "20 eV": 6.24, "30 eV": 10.6, "50 eV": 14.4, "70 eV": 15.4, "100 eV": 15.3, "200 eV": 12.7, "500 eV": 7.73, "1000 eV": 4.76}, "its_peak": {"eV": 81, "Å²": 15.5}, "BEB_rate_coefficient_for_Maxwellian_electrons_m³_per_s": {"kT = 2 eV": 6e-16, "kT = 3 eV": 4.2e-15, "kT = 5 eV": 2.4e-14, "kT = 10 eV": 1.1e-13}, "agreement": "Its first level, at 8.58 eV, is within 1% of ωB97M-V's vertical ionisation energy. Its peak is 18% above that on Hartree–Fock's levels, and its rate at kT = 3 eV is 62% above theirs."}, "in_ωB97M-V": {"dipole_moment_D": 2.34, "mean_polarisability_Å³": 8.68}, "atoms_in_ωB97X-D3(BJ)_Å": "Rh 0.000 0.000 0.000; O -1.943 0.995 0.300; C -2.493 0.145 -0.461; C -3.966 0.253 -0.759; O -1.811 -0.780 -0.991; H -4.092 0.893 -1.636; H -4.488 0.713 0.079; H -4.379 -0.729 -0.986", "run_times": ["ωB97X-D3(BJ) relaxations of a neutral species, with its vibrations, and its single points in four functionals and with spin–orbit coupling, and its ions at that structure, its Hartree–Fock orbitals and its dipole in small fields, in PySCF (8 atoms): 2,752 s on 4 vCPUs (AMD EPYC).", "ωB97X-D3(BJ) single points of a neutral and its cation, with the neutral's Hartree–Fock orbitals and G0W0 levels, in PySCF (8 atoms): 39 s on 4 vCPUs (AMD EPYC)."]}